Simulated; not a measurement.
{"formula": "CaYSc", "space_group": "C2/m", "property": "plasma frequency and Fermi velocity", "method": {"name": "r²SCAN", "program": "The DFT code and BoltzTraP2 26.3.1", "known_error": "In our tests on 28 metals, its plasma frequencies missed the measured ones by 13% in the median and were mostly too high, most of all in the magnets Fe and FeSn, at 1.7 and 2.6 times the measured."}, "notes": ["BoltzTraP2 interpolated the bands from 2905 irreducible k-points. The sums over the Fermi surface are at 300 K, without spin–orbit coupling. The plasma frequency is Drude's, unscreened. All electrons are taken to have one mean free path λ, which isn't calculated. Correlations that make electrons heavier are left out.", "These are the figures of the magnetic order that is given, and can change much with that order."], "caution": "The crystal's structure or ground state is in some doubt; see the notes after the results.", "values": {"plasma_frequency_eV": 1.5, "rms_fermi_velocity_1e5_m_per_s": 1.71, "resistivity_times_mean_free_path_1e-16_ohm_m2": 43.0, "lowest_plasma_frequency_eV": 0.95, "highest_plasma_frequency_eV": 1.81, "resistivity_times_mean_free_path_along_best_axis_1e-16_ohm_m2": 31.8, "resistivity_times_mean_free_path_along_worst_axis_1e-16_ohm_m2": 91.9}, "structure": {"cell": {"a": 12.275, "b": 3.688, "c": 9.356, "beta": 111.02}, "sites": [["Ca", "4i", 0.1565, 0, 0.0819], ["Y", "4i", 0.4999, 0, 0.3118], ["Sc", "4i", 0.1967, 0, 0.5922]], "relaxed_in": "r²SCAN", "starting_structure": "a calculated one from the Alexandria database"}, "ground_state": {"method": "r²SCAN", "program": "dft", "energy_above_hull_meV_per_atom": 98, "magnetic_order": "antiferromagnetic"}, "notes_on_the_results": {"notes": ["The plasma frequency is 1.81 eV along b, 1.61 at 17° from c and 0.95 at 17° from the normal to the bc plane, with a root mean square of 1.50. On their own k-mesh, these sums have 0.97 states per eV and atom at the Fermi level.", "The resistivity times λ is 31.8 × 10⁻¹⁶ Ω m² along b, 36.5 at 13° from c and 91.9 at 13° from the normal to the bc plane, with a harmonic mean of 43.0.", "The remaining notes are on the crystal's structure and ground state.", "Only some starts reach its moments, and DFT often gives such a metal moments that the real one lacks, so this one's may not be real."]}, "run_times": {"this_property": ["r²SCAN single point with band energies, 13 runs (12 atoms, 270 k-points, spin-polarised): from 50 s (bands at 59 k-points) to 95 s (bands at 726 k-points) on 16 vCPUs, summing to 16 min.", "BoltzTraP2, band interpolation and Boltzmann transport, 5 runs (12 atoms, 22 bands): from 4 s (59 irreducible k-points) to 48 s (2,905 irreducible k-points) on 4 vCPUs (Intel Xeon), summing to 69 s.", "Together these used 4.4 vCPU-hours."]}}